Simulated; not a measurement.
{"formula": "Ge", "space_group": "Fd-3m", "property": "the optical frequencies, with the atoms that move in each", "method": {"name": "lattice dynamics at Γ, starting from the crystal as relaxed in r²SCANh", "program": "our DFT code", "run_in": "r²SCANh", "as_run": ["Our DFT code calculated the vibrations at Γ by perturbation theory in r²SCANh, for the relaxed crystal."], "in_general": "The harmonic frequencies at the zone centre of the primitive cell are calculated in the ground state's own method and magnetic order, for a metal or an insulator. They leave out the longitudinal shift, anharmonicity and the rest of the zone, so they can't show that a crystal is stable. Against 15 or more crystals' measurements, r²SCAN's and HSE06's highest frequency was typically 2 or 3% off, more if soft. Our DFT code gives the force constants, or VASP the forces on displaced atoms, from which our own scripts take them. The scripts impose the crystal's symmetry and the acoustic sum rule, and find the modes."}, "notes": ["Our DFT code calculated the vibrations at Γ by perturbation theory in r²SCANh, for the relaxed crystal."], "structure": {"origin_choice": 2, "cell": {"a": 5.658}, "sites": [["Ge", "8a", 0.125, 0.125, 0.125]], "relaxed_in": "r²SCANh", "starting_structure": "a measured one from the Crystallography Open Database"}, "values": {"lowest_optical_vibration_at_Γ_in_cm⁻¹": 303, "highest_vibration_at_Γ_without_the_longitudinal_shift_in_cm⁻¹": 303}, "notes_on_the_results": {"notes": ["Optical vibrations at Γ in cm⁻¹: 303 (×3).", "The root mean square of all the frequencies at Γ, with the three acoustic ones as zero, is 214 cm⁻¹."]}, "run_times": {"this_calculation": ["Our DFT code, r²SCANh DFPT Γ-point phonons with their ground state (2 atoms, 9×9×9 k-mesh): 88 s on 16 vCPUs (Intel Xeon)."]}}